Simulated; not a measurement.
{"formula": "MgAu5Zn", "space_group": "P4/mmm", "property": "relaxed structure and formation energy", "method": {"name": "r²SCAN", "program": "dft", "known_error": "On alloys and other crystals with few anions or none in our tests, it missed measured formation enthalpies by 0.05 eV per atom and volumes by 1.5% on average. Its competing phases and elements may have used any of our builds. Put on one zero, their energies agreed within 0.13 meV per atom in nine of ten, but about one magnetic run in fifty ended in another state."}, "notes": ["A learned potential took the relaxation's first steps, and DFT finished it. No distortion of lower symmetry was looked for, except any that an order of spins or orbitals brings, so the crystal may be unstable against one.", "The values with spin–orbit coupling rest on a further run, with no atom moved. All the others leave it out.", "The hull is built from a list of measured and predicted phases of these elements, in the same method. Most of those were relaxed by a learned potential and then loosely by DFT, which in a few left the potential's cell as it was.", "In our tests the cohesive energies of 22 transition metals missed by 0.4 eV per atom on average, and a compound carries its elements' errors in proportion.", "The states at the Fermi level are averaged over about 0.1 eV.", "A label such as Au1 counts that element's sites, in the structure's order.", "The formation energy is relative to hcp Mg, fcc Au and hcp Zn.", "Our list of phases has no other structure of this formula, so none was compared."], "values": {"formation_energy_eV_per_atom": -0.251, "energy_above_hull_meV_per_atom": 58, "cohesive_energy_eV_per_atom": 3.15, "band_gap_eV": 0.0, "states_at_fermi_level_per_eV_per_atom": 0.32, "unenhanced_sommerfeld_coefficient_mJ_per_K2_per_mol_of_atoms": 0.74, "density_g_per_cm3": 14.33, "volume_Å3_per_atom": 17.79, "magnetic_order": "none", "formation_energy_with_spin_orbit_eV_per_atom": -0.254, "band_gap_with_spin_orbit_eV": 0.0, "states_at_fermi_level_with_spin_orbit_per_eV_per_atom": 0.33, "dimensions_of_bonding": 3, "is_polar": false, "nearest_neighbours_Å": {"Au–Zn": 2.63, "Mg–Au": 2.9}, "neighbours": {"Mg": "12 Au (4 at 2.90 and 8 at 2.91 Å) [cuboctahedron]", "Au1": "4 Mg at 2.90 Å and 8 Au at 2.91 Å [cuboctahedron]", "Au2": "2 Zn at 2.63 Å (103° apart), 7 Au (4 at 2.90, 2 at 2.91 and 1 at 3.29 Å) and 2 Mg at 2.91 Å", "Zn": "8 Au at 2.63 Å [cube]"}, "shortest_distances_of_other_pairs_Å": {"Mg–Zn": 3.71}, "lowest_mixture_of_other_formulas": [{"formula": "Mg3Au10", "space_group": "P6_3/m", "share_of_atoms": 0.619, "formation_energy_eV_per_atom": -0.382, "structure_is_by_analogy": true}, {"formula": "Au5Zn3", "space_group": "Ibam", "share_of_atoms": 0.381, "formation_energy_eV_per_atom": -0.192, "structure_is_from": "the Materials Project"}], "energy_above_that_mixture_meV_per_atom": 58}, "structure": {"cell": {"a": 4.097, "c": 7.422}, "sites": [["Mg", "1a", 0, 0, 0], ["Au", "1c", 0.5, 0.5, 0], ["Au", "4i", 0, 0.5, 0.2786], ["Zn", "1b", 0, 0, 0.5]], "relaxed_in": "r²SCAN", "before_relaxation": {"source": "a calculated one from the Alexandria database", "space_group": "P4/mmm", "cell": {"a": 4.085, "c": 7.743}, "sites": [["Mg", "1a", 0, 0, 0], ["Au", "1c", 0.5, 0.5, 0], ["Au", "4i", 0, 0.5, 0.2763], ["Zn", "1b", 0, 0, 0.5]]}}, "notes_on_the_results": {"notes": ["No lower state came from starting with parallel spins."]}, "run_times": {"relaxation_and_ground_state": ["The learned potential PET-MAD, first guess at the structure, which DFT may not use (7 atoms): 11 s on 4 vCPUs (AMD EPYC).", "r²SCAN single point, 5 runs (7 atoms): from 7 s (294 k-points, light settings) to 14 s (720 k-points) on 4 vCPUs (Intel Xeon), summing to 55 s.", "r²SCAN relaxation (7 atoms, 294 k-points, 6 steps): 24 s on 4 vCPUs (Intel Xeon).", "r²SCAN relaxation (7 atoms, 720 k-points, 8 steps): 15 s on 16 vCPUs (Intel Xeon).", "r²SCAN single point with band energies (7 atoms, 384 k-points, bands at 160 k-points): 13 s on 4 vCPUs (Intel Xeon).", "r²SCAN single point with density of states (7 atoms, 144 k-points, 1,152-point k-mesh for the density of states): 19 s on 4 vCPUs (Intel Xeon).", "r²SCAN+SOC single point with density of states (7 atoms, 144 k-points, 1,152-point k-mesh for the density of states): 9 s on 16 vCPUs (AMD EPYC).", "Together these used 15 vCPU-minutes."]}}